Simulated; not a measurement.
{"formula": "Ac2Te2S", "space_group": "Cmc2_1", "property": "spin–orbit splittings at the band edges", "method": {"name": "r²SCAN with spin–orbit coupling", "program": "dft", "known_error": "In our tests on 11 semiconductors with no atom heavier than tellurium, r²SCAN's split-off energies were typically 5% under the measured ones (in Carrier and Wei, arXiv:cond-mat/0403409), while its gaps are usually too narrow, and its spin splittings have had only one test against measurement (Sakano et al., arXiv:1205.3005)."}, "notes": ["The bands, and so the gap, were made self-consistent with spin–orbit coupling, with no atom moved.", "Coordinates of k are in the reciprocal axes of the conventional cell.", "The remaining notes are on the crystal's structure and ground state.", "The gap in r²SCAN+rVV10 is typically 20 to 30% too narrow, by our tests.", "With spin–orbit coupling a gap in r²SCAN+rVV10 is usually too narrow, so it needn't be nearer the real one than the gap without."], "values": {"r²SCAN_gap_without_the_coupling_eV": 1.79, "r²SCAN_gap_with_the_coupling_eV": 1.65, "valence_top_at": "near k = (0, 0.12, 0)", "conduction_bottom_at": "zone-boundary point k = (0, 1, 0)", "valence_spin_splitting_meV": 10, "valence_spin_splitting_coefficient_α_eV_Å": 0.14, "conduction_spin_splitting_meV": 0, "conduction_spin_splitting_coefficient_α_eV_Å": 0.08}, "structure": {"cell": {"a": 4.706, "b": 18.319, "c": 8.437}, "sites": [["Ac", "4a", 0, 0.0518, 0], ["Ac", "4a", 0, 0.3229, 0.0742], ["Te", "4a", 0, 0.3026, 0.4705], ["Te", "4a", 0, 0.4516, 0.8023], ["S", "4a", 0, 0.0955, 0.6592]], "relaxed_in": "r²SCAN+rVV10", "starting_structure": "a calculated one from the Alexandria database"}, "ground_state": {"method": "r²SCAN+rVV10", "program": "dft", "energy_above_hull_meV_per_atom": 35, "magnetic_order": "none"}, "notes_on_the_results": {"notes": ["Without the coupling, neither edge is a threefold level that lies clear of the other bands, so no split-off energy is given.", "Spins at the valence edge: the band's two branches lie 10 meV apart. The edge lies 0.043 Å⁻¹ from Γ, where time reversal makes them meet, and 2.8 meV higher than the band there. Near Γ they part by 2αk, with a linear coefficient α of 0.14 eV Å along [0 1 0], 0.11 along [1 0 0], and next to nothing at right angles to both. The spins turn the opposite way to k as k goes round the point, in Dresselhaus's pattern. Their component along any one axis makes up at most 54% of their squared length, with each direction of k weighted by its splitting squared. Rashba's pattern makes up 0% of the spins' squared length, with the same weights.", "Spins at the conduction edge: the band's two branches lie within 1 meV of each other. Near the zone-boundary point k = (0, 1, 0) they part by 2αk, with a linear coefficient α of 0.08 eV Å along [1 0 0] and next to nothing across it. The spins keep mostly to one axis, along [0 1 0]. Their component along it makes up 100% of their squared length, with each direction of k weighted by its splitting squared. Rashba's pattern makes up 49% of the spins' squared length, with the same weights."]}, "run_times": {"this_property": ["r²SCAN single point, 2 runs (10 atoms): 28 s (24 k-points) and 79 s (144 k-points) on 4 vCPUs (Intel Xeon).", "r²SCAN single point with band energies, 2 runs (10 atoms, 24 k-points): 26 s (bands at 4 k-points) and 99 s (bands at 47 k-points) on 4 vCPUs (Intel Xeon).", "r²SCAN+SOC single point with band energies (10 atoms, 24 k-points, with a search for the band edges over many further k-points): 11 min on 16 vCPUs (Intel Xeon).", "Together these used 3.3 vCPU-hours."]}}